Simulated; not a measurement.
{"formula": "YNi5As2", "space_group": "Immm", "property": "electric field gradients and quadrupole couplings", "method": {"name": "r²SCAN", "program": "our DFT code", "known_error": "In our tests on 74 crystals, none a known magnet or with a U, 83 quadrupole couplings lay typically 10% from the measured ones, but small ones can be far off, and in four salts with nearly degenerate d orbitals Fe's Mössbauer splittings were mostly 1.6 to 3 times too large."}, "notes": ["The gradients are for atoms at rest. Vzz is the tensor's principal value of largest size. A coupling is the size of eQVzz/h, for the isotope's tabulated quadrupole moment Q (Stone, IAEA, INDC(NDS)-0833, 2021). A site's number counts its element's sites in the structure's order.", "The gradients are those of the magnetic state, whose order, uneven filling of the orbitals or slight distortion can give a site a gradient or an asymmetry that the structure's symmetry forbids. Where it makes a site's atoms differ, the largest is given. An NQR line leaves out the hyperfine field of that order, which would split it."], "caution": "Some of these results are doubtful; see the notes after them.", "values": {"sites": {"Y": {"Vzz_1e21_V_per_m2": 4.25, "asymmetry": 0.17}, "Ni1": {"Vzz_1e21_V_per_m2": -0.48, "asymmetry": 0.8, "isotope": "61Ni", "quadrupole_coupling_size_MHz": 1.89, "highest_NQR_line_MHz": 1.04}, "Ni2": {"Vzz_1e21_V_per_m2": -1.31, "asymmetry": 0.03, "isotope": "61Ni", "quadrupole_coupling_size_MHz": 5.14, "highest_NQR_line_MHz": 2.57}, "As": {"Vzz_1e21_V_per_m2": 4.54, "asymmetry": 0.32, "Vzz_axis": "along a", "isotope": "75As", "quadrupole_coupling_size_MHz": 34.1, "highest_NQR_line_MHz": 17.4}}}, "structure": {"cell": {"a": 3.741, "b": 6.574, "c": 9.02}, "sites": [["Y", "2a", 0, 0, 0], ["Ni", "2d", 0.5, 0, 0.5], ["Ni", "8l", 0, 0.1859, 0.3583], ["As", "4j", 0.5, 0, 0.2494]], "relaxed_in": "r²SCAN", "starting_structure": "a calculated one from the Alexandria database"}, "ground_state": {"method": "r²SCAN", "program": "our DFT code", "energy_above_hull_meV_per_atom": 66, "magnetic_order": "ferromagnetic"}, "notes_on_the_results": {"notes": ["By Löwdin's projections, As's p orbital along the axis of Vzz holds 1.31 electrons, and the two across it 1.32 each on average. These counts move charge from anions to cations, so they compare only between sites with like neighbours, and to about 0.03 electron. In our tests an imbalance of under 0.2 electron followed the gradient poorly.", "The gradient at Ni1 and Ni2 is less sure than the known error says. In our repeats of gradients over 0.3 × 10²¹ V/m² that passed our other checks, our DFT code's and VASP's sizes differed by over a quarter at 17 of 48 sites of Ni and 12 of 44 of Ir, against 4% of all others.", "At Y, Ni1 and Ni2, a coarser mesh of k-points may change the gradient by up to a quarter, or by 0.04 × 10²¹ V/m² where it is small.", "Where the asymmetry is near 1, Vzz's sign and axis say little.", "The remaining notes are on the crystal's structure and ground state.", "DFT often gives a metal weak moments that the real one lacks, so this one's may not be real."]}, "run_times": {"this_property": ["Our DFT code, r²SCAN single point with electric field gradients, 2 runs (8 atoms, spin-polarised): 56 s (1,728 k-points) and 1.8 min (3,645 k-points) on 16 vCPUs (AMD EPYC).", "Our DFT code, r²SCAN single point (8 atoms, 864 k-points, spin-polarised): 54 s on 16 vCPUs (AMD EPYC).", "Together these used 58 vCPU-minutes."]}}